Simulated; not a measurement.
{"formula": "Mg3Pd12Ag", "space_group": "P4/mmm", "property": "plasma frequency and Fermi velocity", "method": {"name": "r²SCAN", "program": "The DFT code and BoltzTraP2 26.3.1", "known_error": "In our tests on 28 metals, its plasma frequencies missed the measured ones by 13% in the median and were mostly too high, most of all in the magnets Fe and FeSn, at 1.7 and 2.6 times the measured."}, "notes": ["BoltzTraP2 interpolated the bands from 10008 irreducible k-points. The sums over the Fermi surface are at 300 K, without spin–orbit coupling. The plasma frequency is Drude's, unscreened. All electrons are taken to have one mean free path λ, which isn't calculated. Correlations that make electrons heavier are left out."], "structure": {"cell": {"a": 3.932, "c": 15.767}, "sites": [["Mg", "1a", 0, 0, 0], ["Mg", "2g", 0, 0, 0.2491], ["Pd", "1c", 0.5, 0.5, 0], ["Pd", "1d", 0.5, 0.5, 0.5], ["Pd", "2h", 0.5, 0.5, 0.2489], ["Pd", "4i", 0, 0.5, 0.1246], ["Pd", "4i", 0, 0.5, 0.3729], ["Ag", "1b", 0, 0, 0.5]], "relaxed_in": "r²SCAN", "starting_structure": "a calculated one from the Alexandria database"}, "values": {"plasma_frequency_eV": 5.2, "rms_fermi_velocity_1e5_m_per_s": 4.05, "resistivity_times_mean_free_path_1e-16_ohm_m2": 9.24, "lowest_plasma_frequency_eV": 5.03, "highest_plasma_frequency_eV": 5.29, "resistivity_times_mean_free_path_along_best_axis_1e-16_ohm_m2": 9.01, "resistivity_times_mean_free_path_along_worst_axis_1e-16_ohm_m2": 9.74}, "ground_state": {"method": "r²SCAN", "program": "dft", "energy_above_hull_meV_per_atom": 12, "magnetic_order": "none"}, "notes_on_the_results": {"notes": ["The plasma frequency is 5.29 eV in the ab plane and 5.03 along c, with a root mean square of 5.20. On their own k-mesh, these sums have 0.96 states per eV and atom at the Fermi level.", "The resistivity times λ is 9.01 × 10⁻¹⁶ Ω m² in the ab plane and 9.74 along c, with a harmonic mean of 9.24."]}, "run_times": {"this_property": ["r²SCAN single point with band energies, 37 runs (16 atoms, 196 k-points): from 9 s (bands at 44 k-points) to 84 s (bands at 320 k-points) on 16 vCPUs, summing to 22 min.", "BoltzTraP2, band interpolation and Boltzmann transport, 5 runs (16 atoms, 13 bands): from 7 s (44 irreducible k-points) to 19 s (1,377 irreducible k-points) on 4 vCPUs (AMD EPYC), summing to 57 s.", "BoltzTraP2, band interpolation and Boltzmann transport, 2 runs (16 atoms, 13 bands): 88 s (3,750 irreducible k-points) and 9.7 min (10,008 irreducible k-points) on 32 vCPUs (AMD EPYC).", "Together these used 12 vCPU-hours."]}}